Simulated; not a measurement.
{"formula": "Ba2GeO4", "space_group": "P2_1/c", "property": "point defect", "of": {"defect": "F on O's site", "site": ["O", "4e", 0.299, 0.5074, 0.073]}, "method": {"name": "r²SCAN supercell at one k-point, searched from several starting structures in PBEsol, relaxed in VASP, given its energies by single points in our DFT code, corrected for its size, and set against HSE06's band edges", "program": "VASP 6.6.1 for the supercells' structures, with our DFT code for their energies, our DFT code for the band edges and the permittivity, and pydefect 0.10.1 for the correction", "known_error": "Twenty donors' levels were 0.15 eV from measured ones on average, but the seven deeper than 0.1 eV were 0.4 off and the worst 1.4; formation energies were 0.5 eV off for Schottky and Frenkel pairs, nearly all in halides, and a like calculation of neutral oxygen vacancies was 0.8 eV off. All those tests but the oxygen vacancies' had VASP's energies for the supercells, and not our DFT code's. The cells weren't relaxed again in our DFT code, which would usually change the energies only slightly. A capture's relaxation and emission peak are more sensitive to that."}, "notes": ["The remaining notes are on the crystal's structure and ground state.", "The gap in r²SCAN is typically 20 to 30% too narrow, by our tests."], "caution": "Some of these results are doubtful; see the notes after them.", "values": {"host_band_gap_eV": 5.83, "stable_charges": [1, -1], "transition_levels": [{"charges": "+1/-1", "above_valence_band_eV": 3.92, "below_conduction_band_eV": 1.91}], "formation_energy_with_fermi_level_at_valence_band_top_eV": {"+1": -2.24, "0": 2.11, "-1": 5.59}, "formation_energy_with_fermi_level_in_mid_gap_eV": 0.67, "growth_for_these_energies": {"favours_the_defect": "most", "chemical_potentials_from_elements_at_0_K_eV": {"F": -4.52, "O": -3.0}, "in_equilibrium_with": ["elemental Ge", "solid BaF₂ from the Materials Project"]}, "capture_of_a_carrier": {"charge_before": -1, "captures": "hole", "zero_phonon_line_eV": 3.48, "relaxation_energy_eV": 1.52, "mean_phonon_energy_meV": null, "huang_rhys_factor": null, "classical_barrier_to_nonradiative_capture_eV": null, "emission_peak_if_radiative_eV": 1.96, "emission_width_at_300_K_eV": 0.73}}, "structure": {"cell": {"a": 6.01, "b": 7.61, "c": 11.832, "beta": 118.13}, "sites": [["Ba", "4e", 0.0355, -0.0012, 0.3028], ["Ba", "4e", 0.3192, 0.658, 0.5793], ["Ge", "4e", 0.336, 0.2209, 0.5805], ["O", "4e", 0.1459, 0.1805, 0.1399], ["O", "4e", 0.231, 0.1826, 0.9269], ["O", "4e", 0.299, 0.5074, 0.073], ["O", "4e", 0.3457, 0.7222, 0.3249]], "relaxed_in": "r²SCAN", "starting_structure": "a calculated one from the Alexandria database"}, "ground_state": {"method": "r²SCAN", "program": "our DFT code", "energy_above_hull_meV_per_atom": 0, "magnetic_order": "none"}, "notes_on_the_results": {"notes": ["Charges from +1 to −1 were calculated, in a supercell of 56 atoms whose images lie 9.7 Å apart. There, at one mean-value k-point, away from Γ, VASP relaxed 13 defect structures with PBEsol, and then, with r²SCAN, the best at each charge that the defect held. A relaxation stops, often at its first step in the second functional, once it is predicted to gain under 4 meV more in the first or 8 meV in the second, and that gain is counted. One that runs out of steps may have up to 50 meV left. The size correction (after Kumagai and Oba) uses a static permittivity of 13 to 21 by axis. Of three sites it is on the one that is lowest at a charge of +1, by 0.08 and 0.14 eV in PBEsol. Its other charges were started only there, and on another site its levels may differ. Of the four sites that O has, only three were calculated.", "Aligned by the mean electrostatic potential, HSE06's valence-band top lies 0.78 eV below r²SCAN's, and its conduction-band bottom 0.21 eV above r²SCAN's, whose gap is 4.83 eV with the supercell's settings. Unless it is said below, a deep level stays put while those edges move, so its depth changes by that edge's shift.", "The formation energies and levels are from single points in our DFT code with r²SCAN, at the same k-point, on the structures that VASP relaxed: the perfect cell's and the defect's at charges of +1, 0 and −1. The elements' energies are our DFT code's too, as the chemical potentials are. The structures, the spins, the orbitals that decide which states count and the relaxation that follows a capture are VASP's. So are r²SCAN's own gap and band edges above, and the energy by which the perfect crystal traps a carrier, which therefore compares only roughly with the energies here.", "The level (+1/−1) takes more than one electron at once (negative U), and there the charge 0 lies 0.43 eV higher.", "At a charge of +1, it has 1 Ge at 1.85 Å and 1 Ba at 2.68 Å, where O had 1 Ge at 1.75 Å and 1 Ba at 2.55 Å. At a charge of −1, it has 2 Ge at 2.41 to 2.64 Å, 4 Ba at 2.58 to 3.34 Å and 3 O at 2.60 to 2.73 Å, where O had 1 Ge at 1.75 Å and 1 Ba at 2.55 Å, and lies 1.5 Å off the site, and one O atom has moved 0.9 Å away from the defect's site.", "At a charge of −1 the defect can capture a hole from the valence-band top, which frees 3.48 eV. The atoms then rearrange, by 13.2 amu^½ Å in mass-weighted distance, and give 1.52 eV to phonons, so the emission peaks at 1.96 eV. Of that relaxation, 0.43 eV is the correction for the cell's size, mostly for the ions' polarisation beyond it. The motion and its forces are only those within the cell. An atom moves by 1.5 Å or more, so that distance is too long if a like site lies nearer. By the forces that set off that motion, the phonons' mean energy is 42 meV, and so the Huang–Rhys factor is 36. That makes the band 0.60 eV wide at half its height in the cold, and 0.73 eV at 300 K. The two states' parabolas cross 0.63 eV up, which is the classical barrier to capture without light. Any error in HSE06's gap passes into these energies. This capture is at the level (0/−1), 3.48 eV above the valence-band top and 2.34 eV below the conduction-band bottom. That isn't among the levels above, since the state at a charge of 0 misses being stable by 0.43 eV where it comes nearest. In that state, with one unpaired electron and 61% of the atoms' spin on one Ge and one O, it has 1 Ge at 2.23 Å and 3 Ba at 2.55 to 2.84 Å, where O had 1 Ge at 1.75 Å and 2 Ba at 2.55 to 2.82 Å, and lies 1.0 Å off the site. One pair of parabolas doesn't describe so long a move, so the phonons' energy, the Huang–Rhys factor and the barrier can't be trusted. The hole is taken from its band's edge, though by this method it first traps itself in this crystal, by 0.92 eV, which would lower the zero-phonon line by as much. In our tests in GaN, this method's emission peaks were 0.15 to 0.9 eV too low.", "F₂ and O₂ are taken as no richer than at 1000 K and 1 bar, and all else is at 0 K. With the Fermi level less than 2.24 eV above the valence-band top, or less than 0.23 eV below the conduction-band bottom, its energy is below zero, so it would form until it had pushed the Fermi level back.", "Only the nearest neighbours are listed, so longer bonds may be left out. HSE06 often makes so wide a gap too narrow, by a few tenths of an eV or, in the widest, by over 2 eV, so levels may lie further from one edge or both than is given, and one just inside the true gap may be missed. The edges' error also passes into the formation energies of charged states, and of those with a shallow or localised carrier."]}, "run_times": {"this_property": ["Our DFT code, r²SCAN single point (28 atoms, 24 k-points): 15 s on 4 vCPUs (AMD EPYC).", "Our DFT code, HSE06 single point with band energies (28 atoms, 12 k-points, bands at 1 k-point): 2.2 min on 16 vCPUs (AMD EPYC).", "Our DFT code, r²SCAN single point with band energies (28 atoms, 40 k-points, bands at 4 k-points): 11 s on 16 vCPUs (AMD EPYC).", "Our DFT code, r²SCAN DFPT Γ-point phonons, permittivity and Born charges with their ground state (28 atoms, 24 k-points, further k-points of its own for the field's response): 2.0 min on 16 vCPUs (AMD EPYC).", "pydefect, finite-size charge corrections, 13 runs: 2 s each on 4 vCPUs (Intel Xeon), summing to 26 s.", "Our DFT code, r²SCAN single point, 4 runs (56 atoms, 1 k-point): from 17 s (charged cell) to 34 s (spin-polarised) on 4 vCPUs (Intel Xeon), summing to 1.7 min.", "Its runs, timed or not, include those on the perfect crystal, and any on an element, but not those behind its hull of competing phases."]}}